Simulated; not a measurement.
{"formula": "La2Cu4InGe3", "space_group": "P-4m2", "property": "Bader charges", "method": {"name": "r²SCAN, with Bader's analysis of the density", "program": "our DFT code", "known_error": "In our tests on over 100 crystals, our DFT code's and VASP's mean charges of an element differed by 0.01 e in the median, and by about 0.3 e at most, in perchlorates, where our DFT code's match a calculation with all the electrons."}, "notes": ["Sites are numbered by element in the order of the structure's list, and are given only where an element's atoms differ by 0.05 e or more.", "A Bader charge is not an oxidation state: in a salt it's usually smaller, and in an alloy it also counts how the atoms share the space.", "Our own script averages the atoms' charges, and gives any maximum of the density on a bond between two like atoms of a non-metal or metalloid to those atoms.", "Electrons between the atoms, as in an electride, count as an atom's unless the density has a maximum there."], "values": {"mean_charges_e": {"La": 1.53, "Cu": -0.32, "In": 0.05, "Ge": -0.62}, "charges_of_unlike_sites_e": {"Cu1": -0.21, "Cu2": -0.2, "Cu3": -0.43, "Ge1": -0.53, "Ge2": -0.66}, "mean_basin_volumes_Å3": {"La": 21.9, "Cu": 15.5, "In": 20.7, "Ge": 20.7}}, "structure": {"cell": {"a": 4.258, "c": 10.384}, "sites": [["La", "2g", 0, 0.5, 0.2343], ["Cu", "1a", 0, 0, 0], ["Cu", "1b", 0.5, 0.5, 0], ["Cu", "2g", 0, 0.5, 0.6432], ["In", "1c", 0.5, 0.5, 0.5], ["Ge", "1d", 0, 0, 0.5], ["Ge", "2g", 0, 0.5, 0.8757]], "relaxed_in": "r²SCAN", "starting_structure": "a calculated one from the Alexandria database"}, "ground_state": {"method": "r²SCAN", "program": "our DFT code", "energy_above_hull_meV_per_atom": 19, "magnetic_order": "none"}, "run_times": {"this_property": ["Our DFT code, r²SCAN single point with Bader charges (10 atoms, 486 k-points): 1.8 min on 4 vCPUs (Intel Xeon)."]}}